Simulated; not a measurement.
{"material": "VIr on SiGe(110)", "family": "metallic compounds on silicon and germanium", "design": {"semiconductor": "SiGe", "face": "(110)", "contact": "VIr"}, "name": "VIr on SiGe(110)", "semiconductor": "SiGe", "semiconductor_face": "(110)", "contact": "VIr", "contact_structure": "relaxed from COD 2310206", "contact_space_group": "Cmmm", "spin": "none, so any magnetic order is left out", "terminating_element": null, "segregated_element": null, "method": "Periodic cells of alternating semiconductor and contact, each with two interfaces and its own orientation of the contact, which takes the strain. The learned potential PET-MAD chose each cell's endings and arrangement. Our DFT code then relaxed all but the semiconductor's middle in r²SCAN (PAW, 480 eV). A barrier joins r²SCAN's Fermi level to the bulk's HSE06 band edges through the electrostatic potential in that middle, with spin–orbit coupling in the valence edge. It and the interface energy are means of the cell's two interfaces. The interface energy is against the bulk semiconductor and the strained contact, whose strain energy is the learned potential's, at the chemical potentials given, which are in the middle of any range that is left free, and against the pure element for any added atoms. That with no reservoir has each cell at the potentials that favour it least, of those that the two crystals allow. A relaxation has settled once its forces are under 0.12 eV/Å and the next step promises under 0.03 eV, or once they are under 0.35 eV/Å and two steps have gained under 0.03 eV.", "check_against_measurements": {"summary": "This method failed its comparison with measurements on such contacts. Against published barriers of 12 compound contacts on Si and Ge, half of them sputtered nitrides and most with one reading, it was 0.30 eV off (root mean square). The difference between two contacts was 0.36 eV off, which is worse than the 0.26 eV of predicting none, and had the right sign in only 7 of 18 pairs that differ by 0.2 eV or more. Three of the nitrides, including the worst miss, had an amorphous layer at the interface, which the calculation lacks, but it fails without them too. SiGe and interface energies are unchecked. So these values are this method's, and aren't known to be a real contact's.", "properties": {}}, "notes": ["every interface is clean and at 0 K; the search lets the outer 3 to 4 Å of each crystal mix, which for a reactive metal can take up most or all of the contact, as that may be only 11 Å thick", "the search is short and can miss the lowest arrangement, and the barriers have no image lowering or band bending", "the k-mesh is shifted to leave out the zone's centre, so states at a band's very edge aren't sampled; a negative barrier means that the Fermi level lies in the band, and its size is rough", "VASP supplied the band edges' small steps from the k-mesh to the true extrema, and the spin–orbit shift", "SiGe is an ordered crystal, which stands for the alloy with equal parts"], "caution": "Some of these results are doubtful; see the notes after them.", "electron_barrier_eV": 0.82, "hole_barrier_eV": 0.21, "hse06_band_gap_eV": 1.03, "interface_energy_J_per_m2": 0.48, "interface_energy_with_no_reservoir_J_per_m2": 1.13, "values_are": "means over the cells", "cells_without_a_result": 0, "barrier_standard_error_eV": 0.1, "barrier_standard_error_is": "from the 0.14 eV by which such a contact's cells usually scatter", "chemical_potentials_against_the_elements_eV": {"Si": 0.01, "Ge": 0.01, "V": -0.61, "Ir": -0.61}, "cells": [{"contact_face": "(010)", "contact_strains_percent": [2.4, -1.4], "area_angstrom2": 65.2, "formula": "Ge38Ir41Si41V32", "electron_barrier_eV": 0.89, "hole_barrier_eV": 0.14, "interface_energy_J_per_m2": 0.54, "rough_electron_barriers_at_the_semiconductors_upper_and_lower_faces_from_the_field_in_its_middle_eV": [0.7, 1.09], "k_mesh": [6, 2, 1], "largest_force_eV_per_angstrom": 0.072, "relaxation_settled": true, "thickest_mixed_layer_angstrom": 1.4, "contact_atoms": 73, "contact_atoms_over_3.6_angstrom_from_the_semiconductors": 46, "structure_from_the_learned_potential": {"lattice_angstrom": [[0.0, 5.545, 0.0], [-11.762, 0.0, 0.0], [5.212, -0.168, 40.936]], "species": ["V", "V", "V", "V", "V", "V", "V", "V", "Ir", "Ir", "Ir", "Ir", "Ir", "Ir", "Ir", "Ir", "Si", "Ge", "Si", "Si", "Ge", "Si", "Ge", "Ir", "Ge", "Si", "Ge", "Si", "Ge", "Si", "Si", "Ge", "Si", "Ge", "Si", "Ge", "Si", "Si", "Si", "Ge", "Ge", "Ge", "Si", "Si", "Si", "Ge", "Ge", "Ge", "Si", "Si", "Si", "Ge", "Ge", "Ge", "Si", "Si", "Si", "Ge", "Ge", "Ge", "Si", "Si", "Si", "Ge", "Ge", "Ge", "Si", "Si", "Si", "Ge", "Ge", "Ge", "Si", "Si", "Si", "Ge", "Ge", "Ge", "Ge", "Ge", "Si", "Ge", "Si", "Si", "Si", "Si", "Ge", "Ge", "Ge", "Si", "Ge", "Ge", "Si", "Si", "Si", "Si", "Ir", "Ir", "Ir", "Ir", "Ir", "Ir", "Ir", "Ir", "V", "V", "V", "V", "V", "V", "V", "V", "Ir", "Ir", "Ir", "Ir", "Ir", "Ir", "Ir", "Ir", "V", "V", "V", "V", "V", "V", "V", "V", "Ir", "Ir", "Ir", "Ir", "Ir", "Ir", "Ir", "Ir", "V", "V", "V", "V", "V", "V", "V", "V", "Ir", "Ir", "Ir", "Ir", "Ir", "Ir", "Ir", "Ir"], "cartesian_positions_angstrom": [[-3.106, 4.901, -15.666], [-6.603, 4.875, -15.655], [-0.719, 4.906, -15.629], [-9.02, 4.883, -15.625], [-6.648, 2.11, -15.637], [-3.145, 2.132, -15.621], [-9.05, 2.096, -15.615], [-0.699, 2.126, -15.588], [-4.892, 0.73, -14.354], [-4.881, 3.512, -14.256], [-10.754, 0.72, -14.115], [-10.74, 3.518, -14.096], [-7.859, 3.469, -13.756], [-1.937, 3.547, -13.67], [-7.788, 0.68, -13.666], [-1.975, 0.782, -13.616], [-6.081, 2.024, -12.743], [-3.764, 5.073, -12.548], [-0.275, 2.139, -12.53], [-9.421, 2.071, -12.5], [-0.157, 4.878, -12.316], [-2.87, 2.294, -11.77], [-7.13, 4.682, -11.728], [-4.933, 3.422, -11.299], [-9.749, 1.468, -10.055], [-11.756, 5.62, -9.975], [-2.115, 1.198, -9.765], [-4.132, 5.255, -9.756], [-5.696, 1.583, -9.732], [-7.73, 0.217, -9.721], [-9.776, 2.81, -8.012], [-11.774, 4.146, -8.007], [-1.988, 2.716, -7.886], [-7.802, 4.213, -7.868], [-5.869, 2.79, -7.71], [-3.917, 4.121, -7.689], [0.016, -0.039, -5.957], [-7.88, 0.001, -5.877], [-3.894, 0.038, -5.83], [-1.917, 1.39, -5.882], [-9.815, 1.427, -5.965], [-5.903, 1.351, -5.826], [-9.802, 2.772, -3.921], [-5.881, 2.772, -3.921], [-1.96, 2.772, -3.921], [0.0, 4.158, -3.921], [-7.841, 4.158, -3.921], [-3.921, 4.158, -3.921], [-7.841, 0.0, -1.96], [-3.921, 0.0, -1.96], [0.0, 0.0, -1.96], [-9.802, 1.386, -1.96], [-5.881, 1.386, -1.96], [-1.96, 1.386, -1.96], [-5.881, 2.772, 0.0], [-1.96, 2.772, 0.0], [-9.802, 2.772, 0.0], [-7.841, 4.158, 0.0], [-3.921, 4.158, 0.0], [0.0, 4.158, 0.0], [-3.921, 0.0, 1.96], [0.0, 0.0, 1.96], [-7.841, 0.0, 1.96], [-5.881, 1.386, 1.96], [-1.96, 1.386, 1.96], [-9.802, 1.386, 1.96], [-1.96, 2.772, 3.921], [-9.802, 2.772, 3.921], [-5.881, 2.772, 3.921], [-3.921, 4.158, 3.921], [0.0, 4.158, 3.921], [-7.841, 4.158, 3.921], [-0.01, 0.016, 5.839], [-7.832, 0.002, 5.887], [-3.932, -0.004, 5.9], [-1.987, 1.402, 5.914], [-9.793, 1.374, 5.882], [-5.871, 1.399, 5.9], [-11.747, 4.084, 7.705], [-7.836, 4.118, 7.822], [-2.009, 2.83, 7.88], [-3.956, 4.232, 7.926], [-5.882, 2.779, 7.882], [-9.765, 2.726, 7.872], [-0.023, 0.125, 9.432], [-7.795, 5.366, 9.849], [-9.719, 1.308, 9.831], [-1.952, 1.492, 9.865], [-6.031, 1.42, 9.859], [-3.944, 0.125, 9.901], [-11.73, 4.677, 11.491], [-3.77, 4.726, 12.119], [-7.261, 4.734, 12.132], [-6.966, 1.978, 12.145], [-9.82, 1.91, 12.201], [-1.49, 1.94, 12.26], [-11.449, 3.29, 13.337], [-5.543, 3.386, 13.39], [-11.47, 0.559, 13.41], [-5.545, 0.559, 13.432], [-8.454, 3.332, 13.672], [-8.45, 0.575, 13.717], [-2.615, 3.346, 13.827], [-2.619, 0.562, 13.853], [-4.297, 1.96, 15.249], [-10.2, 4.711, 15.235], [-10.212, 1.955, 15.255], [-6.777, 1.96, 15.268], [-0.904, 4.714, 15.275], [-6.738, 4.721, 15.28], [-0.884, 1.957, 15.28], [-4.317, 4.728, 15.331], [-8.49, 3.341, 16.678], [-2.602, 3.337, 16.732], [-8.489, 0.561, 16.682], [-2.6, 0.567, 16.739], [-5.542, 3.335, 17.189], [-11.419, 3.339, 17.175], [-5.542, 0.576, 17.185], [-11.419, 0.56, 17.168], [-7.287, 1.952, 18.607], [-1.395, 1.95, 18.627], [-7.282, 4.725, 18.603], [-1.396, 4.722, 18.627], [-3.803, 1.952, 18.634], [-9.68, 1.949, 18.601], [-3.804, 4.724, 18.631], [-9.679, 4.723, 18.605], [-5.55, 3.338, 20.057], [-11.414, 3.338, 20.046], [-5.55, 0.567, 20.055], [-11.415, 0.565, 20.044], [-2.607, 3.336, 20.529], [-8.475, 3.339, 20.514], [-2.605, 0.564, 20.532], [-8.477, 0.567, 20.517], [-4.35, 1.948, 21.965], [-10.216, 1.957, 21.946], [-4.35, 4.72, 21.966], [-10.215, 4.72, 21.953], [-0.857, 1.953, 21.952], [-6.74, 1.953, 21.965], [-0.86, 4.717, 21.953], [-6.745, 4.725, 21.966], [-2.61, 3.332, 23.391], [-8.474, 3.337, 23.401], [-2.608, 0.558, 23.397], [-8.477, 0.578, 23.405], [-11.418, 3.335, 23.854], [-5.543, 3.34, 23.891], [-11.418, 0.568, 23.809], [-5.546, 0.562, 23.88]]}, "structure_relaxed_in_r2scan": {"lattice_angstrom": [[0.0, 5.545, 0.0], [-11.762, 0.0, 0.0], [5.244, -0.183, 40.858]], "species": ["V", "V", "V", "V", "V", "V", "V", "V", "Ir", "Ir", "Ir", "Ir", "Ir", "Ir", "Ir", "Ir", "Si", "Ge", "Si", "Si", "Ge", "Si", "Ge", "Ir", "Ge", "Si", "Ge", "Si", "Ge", "Si", "Si", "Ge", "Si", "Ge", "Si", "Ge", "Si", "Si", "Si", "Ge", "Ge", "Ge", "Si", "Si", "Si", "Ge", "Ge", "Ge", "Si", "Si", "Si", "Ge", "Ge", "Ge", "Si", "Si", "Si", "Ge", "Ge", "Ge", "Si", "Si", "Si", "Ge", "Ge", "Ge", "Si", "Si", "Si", "Ge", "Ge", "Ge", "Si", "Si", "Si", "Ge", "Ge", "Ge", "Ge", "Ge", "Si", "Ge", "Si", "Si", "Si", "Si", "Ge", "Ge", "Ge", "Si", "Ge", "Ge", "Si", "Si", "Si", "Si", "Ir", "Ir", "Ir", "Ir", "Ir", "Ir", "Ir", "Ir", "V", "V", "V", "V", "V", "V", "V", "V", "Ir", "Ir", "Ir", "Ir", "Ir", "Ir", "Ir", "Ir", "V", "V", "V", "V", "V", "V", "V", "V", "Ir", "Ir", "Ir", "Ir", "Ir", "Ir", "Ir", "Ir", "V", "V", "V", "V", "V", "V", "V", "V", "Ir", "Ir", "Ir", "Ir", "Ir", "Ir", "Ir", "Ir"], "cartesian_positions_angstrom": [[-3.12, 4.924, -15.674], [-6.6, 4.891, -15.664], [-0.745, 4.918, -15.641], [-9.027, 4.887, -15.601], [-6.709, 2.124, -15.614], [-3.189, 2.159, -15.64], [-9.08, 2.109, -15.57], [-0.734, 2.146, -15.603], [-4.92, 0.747, -14.386], [-4.906, 3.524, -14.26], [-10.8, 0.745, -14.083], [-10.802, 3.519, -14.049], [-7.88, 3.486, -13.743], [-1.986, 3.555, -13.729], [-7.829, 0.694, -13.638], [-1.986, 0.795, -13.672], [-6.072, 2.011, -12.753], [-3.784, 5.118, -12.59], [-0.326, 2.168, -12.516], [-9.431, 2.083, -12.487], [-0.182, 4.916, -12.313], [-2.729, 2.333, -11.758], [-7.162, 4.658, -11.725], [-4.901, 3.444, -11.347], [-9.759, 1.45, -10.052], [-11.77, 5.581, -9.941], [-2.117, 1.179, -9.725], [-4.14, 5.236, -9.759], [-5.661, 1.616, -9.74], [-7.693, 0.228, -9.702], [-9.767, 2.796, -7.995], [-11.761, 4.12, -7.982], [-1.981, 2.717, -7.856], [-7.799, 4.208, -7.855], [-5.863, 2.789, -7.699], [-3.91, 4.128, -7.684], [0.021, -0.037, -5.952], [-7.871, -0.002, -5.87], [-3.891, 0.037, -5.826], [-1.914, 1.382, -5.87], [-9.805, 1.418, -5.958], [-5.901, 1.35, -5.825], [-9.802, 2.772, -3.921], [-5.881, 2.772, -3.921], [-1.96, 2.772, -3.921], [0.0, 4.158, -3.921], [-7.841, 4.158, -3.921], [-3.921, 4.158, -3.921], [-7.841, 0.0, -1.96], [-3.921, 0.0, -1.96], [0.0, 0.0, -1.96], [-9.802, 1.386, -1.96], [-5.881, 1.386, -1.96], [-1.96, 1.386, -1.96], [-5.881, 2.772, 0.0], [-1.96, 2.772, 0.0], [-9.802, 2.772, 0.0], [-7.841, 4.158, 0.0], [-3.921, 4.158, 0.0], [0.0, 4.158, 0.0], [-3.921, 0.0, 1.96], [0.0, 0.0, 1.96], [-7.841, 0.0, 1.96], [-5.881, 1.386, 1.96], [-1.96, 1.386, 1.96], [-9.802, 1.386, 1.96], [-1.96, 2.772, 3.921], [-9.802, 2.772, 3.921], [-5.881, 2.772, 3.921], [-3.921, 4.158, 3.921], [0.0, 4.158, 3.921], [-7.841, 4.158, 3.921], [-0.006, 0.017, 5.83], [-7.828, -0.003, 5.891], [-3.935, -0.008, 5.904], [-1.989, 1.402, 5.921], [-9.792, 1.369, 5.878], [-5.87, 1.4, 5.913], [-11.74, 4.092, 7.695], [-7.834, 4.116, 7.827], [-1.996, 2.837, 7.886], [-3.954, 4.233, 7.934], [-5.879, 2.774, 7.91], [-9.765, 2.728, 7.854], [-0.028, 0.143, 9.41], [-7.811, 5.367, 9.842], [-9.719, 1.333, 9.835], [-1.938, 1.522, 9.895], [-6.029, 1.401, 9.903], [-3.913, 0.116, 9.912], [-11.674, 4.677, 11.464], [-3.72, 4.716, 12.121], [-7.315, 4.713, 12.113], [-6.946, 1.985, 12.19], [-9.83, 1.913, 12.202], [-1.492, 1.928, 12.292], [-11.445, 3.304, 13.332], [-5.537, 3.415, 13.404], [-11.457, 0.548, 13.396], [-5.531, 0.54, 13.428], [-8.451, 3.322, 13.658], [-8.435, 0.573, 13.682], [-2.615, 3.347, 13.837], [-2.631, 0.556, 13.871], [-4.313, 1.966, 15.222], [-10.213, 4.714, 15.231], [-10.228, 1.949, 15.236], [-6.767, 1.958, 15.248], [-0.898, 4.716, 15.269], [-6.729, 4.728, 15.277], [-0.853, 1.951, 15.266], [-4.3, 4.725, 15.388], [-8.482, 3.336, 16.653], [-2.598, 3.332, 16.724], [-8.486, 0.566, 16.659], [-2.596, 0.57, 16.735], [-5.546, 3.334, 17.15], [-11.423, 3.332, 17.145], [-5.547, 0.58, 17.137], [-11.423, 0.56, 17.141], [-7.295, 1.955, 18.572], [-1.41, 1.947, 18.607], [-7.283, 4.728, 18.57], [-1.407, 4.718, 18.589], [-3.803, 1.954, 18.607], [-9.673, 1.948, 18.566], [-3.803, 4.728, 18.611], [-9.669, 4.721, 18.558], [-5.554, 3.338, 20.031], [-11.413, 3.337, 19.998], [-5.553, 0.566, 20.025], [-11.413, 0.563, 19.997], [-2.615, 3.336, 20.483], [-8.471, 3.34, 20.458], [-2.612, 0.56, 20.491], [-8.474, 0.567, 20.465], [-4.352, 1.946, 21.924], [-10.225, 1.96, 21.884], [-4.355, 4.717, 21.93], [-10.228, 4.727, 21.889], [-0.858, 1.947, 21.892], [-6.732, 1.956, 21.924], [-0.862, 4.714, 21.894], [-6.736, 4.73, 21.924], [-2.609, 3.323, 23.344], [-8.478, 3.342, 23.336], [-2.609, 0.557, 23.357], [-8.48, 0.577, 23.345], [-11.426, 3.335, 23.767], [-5.53, 3.336, 23.832], [-11.424, 0.569, 23.707], [-5.535, 0.562, 23.819]]}}, {"contact_face": "(010)", "contact_strains_percent": [4.6, -3.5], "area_angstrom2": 65.2, "formula": "Ge40Ir40Si44V32", "electron_barrier_eV": 0.75, "hole_barrier_eV": 0.28, "interface_energy_J_per_m2": 0.43, "k_mesh": [6, 2, 1], "largest_force_eV_per_angstrom": 0.101, "relaxation_settled": true, "thickest_mixed_layer_angstrom": 0.0, "contact_atoms": 72, "contact_atoms_over_3.6_angstrom_from_the_semiconductors": 44, "structure_from_the_learned_potential": {"lattice_angstrom": [[0.0, 5.545, 0.0], [-11.762, 0.0, 0.0], [0.993, -2.715, 42.463]], "species": ["V", "V", "V", "V", "V", "V", "V", "V", "Ir", "Ir", "Ir", "Ir", "Ir", "Ir", "Ir", "Ir", "Si", "Si", "Si", "Si", "Ge", "Ge", "Ge", "Si", "Si", "Ge", "Ge", "Si", "Ge", "Si", "Ge", "Si", "Si", "Ge", "Si", "Si", "Si", "Ge", "Ge", "Ge", "Si", "Si", "Si", "Ge", "Ge", "Ge", "Si", "Si", "Si", "Ge", "Ge", "Ge", "Si", "Si", "Si", "Ge", "Ge", "Ge", "Si", "Si", "Si", "Ge", "Ge", "Ge", "Si", "Si", "Si", "Ge", "Ge", "Ge", "Si", "Si", "Si", "Ge", "Ge", "Ge", "Si", "Si", "Si", "Ge", "Ge", "Ge", "Ge", "Ge", "Si", "Si", "Ge", "Si", "Ge", "Ge", "Ge", "Ge", "Si", "Si", "Ge", "Si", "Si", "Si", "Si", "Si", "Ir", "Ir", "Ir", "Ir", "Ir", "Ir", "Ir", "Ir", "V", "V", "V", "V", "V", "V", "V", "V", "Ir", "Ir", "Ir", "Ir", "Ir", "Ir", "Ir", "Ir", "V", "V", "V", "V", "V", "V", "V", "V", "Ir", "Ir", "Ir", "Ir", "Ir", "Ir", "Ir", "Ir", "V", "V", "V", "V", "V", "V", "V", "V", "Ir", "Ir", "Ir", "Ir", "Ir", "Ir", "Ir", "Ir"], "cartesian_positions_angstrom": [[-3.934, 4.578, -17.212], [-9.827, 2.237, -17.208], [-0.978, 2.223, -17.196], [-6.853, 4.583, -17.195], [-6.903, 2.223, -17.194], [-1.026, 4.591, -17.182], [-3.927, 2.23, -17.159], [-9.816, 4.577, -17.135], [-8.353, 0.603, -15.649], [-5.399, 0.638, -15.625], [-11.303, 0.616, -15.615], [-2.466, 0.644, -15.576], [-8.304, 3.345, -15.355], [-5.429, 3.449, -15.346], [-11.338, 3.354, -15.34], [-2.442, 3.444, -15.322], [-3.949, 4.937, -14.105], [-7.036, 4.9, -14.077], [-0.838, 4.902, -14.04], [-1.156, 1.919, -14.012], [-9.802, 1.818, -13.964], [-6.622, 1.902, -13.852], [-3.892, 4.043, -11.841], [-9.797, 2.915, -11.812], [-1.865, 2.656, -11.813], [-7.758, 4.27, -11.772], [-0.082, 4.25, -11.771], [-5.932, 2.735, -11.668], [-9.802, 1.468, -9.849], [-3.9, 5.466, -9.861], [-1.968, 1.35, -9.81], [-11.746, 5.592, -9.804], [-7.857, 0.057, -9.8], [-5.849, 1.329, -9.762], [-1.957, 2.77, -7.862], [-9.801, 2.783, -7.846], [-5.872, 2.771, -7.84], [-7.841, 4.163, -7.862], [-11.754, 4.167, -7.857], [-3.911, 4.152, -7.85], [-0.001, -0.0, -5.887], [-7.838, -0.003, -5.889], [-3.916, 0.002, -5.889], [-1.954, 1.391, -5.888], [-9.799, 1.385, -5.886], [-5.879, 1.386, -5.878], [-9.802, 2.772, -3.921], [-5.881, 2.772, -3.921], [-1.96, 2.772, -3.921], [0.0, 4.158, -3.921], [-7.841, 4.158, -3.921], [-3.921, 4.158, -3.921], [-7.841, 0.0, -1.96], [-3.921, 0.0, -1.96], [0.0, 0.0, -1.96], [-9.802, 1.386, -1.96], [-5.881, 1.386, -1.96], [-1.96, 1.386, -1.96], [-5.881, 2.772, 0.0], [-1.96, 2.772, 0.0], [-9.802, 2.772, 0.0], [-7.841, 4.158, 0.0], [-3.921, 4.158, 0.0], [0.0, 4.158, 0.0], [-3.921, 0.0, 1.96], [0.0, 0.0, 1.96], [-7.841, 0.0, 1.96], [-5.881, 1.386, 1.96], [-1.96, 1.386, 1.96], [-9.802, 1.386, 1.96], [-1.96, 2.772, 3.921], [-9.802, 2.772, 3.921], [-5.881, 2.772, 3.921], [-3.921, 4.158, 3.921], [0.0, 4.158, 3.921], [-7.841, 4.158, 3.921], [-0.004, 0.023, 5.872], [-7.834, -0.007, 5.887], [-3.934, -0.006, 5.887], [-1.958, 1.396, 5.891], [-9.807, 1.395, 5.891], [-5.883, 1.375, 5.891], [-7.809, 4.068, 7.789], [-3.963, 4.07, 7.79], [-1.944, 2.864, 7.806], [-9.829, 2.862, 7.806], [-11.765, 4.282, 7.892], [-5.885, 2.634, 7.948], [-9.714, 1.543, 9.752], [-2.057, 1.541, 9.75], [-7.926, 5.436, 9.777], [-3.844, 5.434, 9.778], [-11.766, 0.282, 9.779], [-5.883, 1.191, 9.868], [-11.765, 5.014, 12.004], [-8.646, 4.923, 12.072], [-3.122, 4.923, 12.074], [-8.99, 2.003, 12.065], [-2.781, 2.002, 12.065], [-5.885, 1.892, 12.118], [-7.369, 3.398, 13.311], [-4.403, 3.398, 13.313], [-1.516, 3.521, 13.323], [-10.257, 3.521, 13.324], [-4.416, 0.664, 13.662], [-7.356, 0.664, 13.662], [-10.271, 0.714, 13.671], [-1.499, 0.713, 13.671], [-11.767, 2.295, 15.168], [-5.886, 4.624, 15.183], [-2.974, 2.277, 15.209], [-8.8, 2.278, 15.209], [-8.85, 4.64, 15.218], [-2.922, 4.641, 15.218], [-11.766, 4.642, 15.223], [-5.886, 2.279, 15.243], [-10.302, 0.698, 16.665], [-1.47, 0.698, 16.665], [-4.42, 0.678, 16.671], [-7.352, 0.679, 16.67], [-10.299, 3.462, 17.094], [-1.469, 3.461, 17.094], [-4.416, 3.459, 17.099], [-7.352, 3.459, 17.099], [-11.767, 5.082, 18.566], [-2.943, 5.08, 18.565], [-5.886, 5.079, 18.57], [-8.828, 5.08, 18.565], [-11.766, 1.842, 18.567], [-2.942, 1.842, 18.566], [-5.885, 1.839, 18.571], [-8.827, 1.841, 18.566], [-10.297, 3.462, 20.019], [-1.474, 3.462, 20.02], [-4.415, 3.46, 20.02], [-7.357, 3.46, 20.02], [-10.295, 0.69, 20.466], [-1.472, 0.69, 20.466], [-4.413, 0.688, 20.466], [-7.355, 0.689, 20.467], [-11.764, 2.31, 21.92], [-2.944, 2.31, 21.917], [-5.885, 2.308, 21.923], [-8.828, 2.31, 21.92], [-11.764, 4.615, 21.921], [-2.944, 4.613, 21.917], [-5.886, 4.614, 21.922], [-8.826, 4.614, 21.919], [-10.294, 0.691, 23.392], [-1.476, 0.688, 23.39], [-4.41, 0.687, 23.388], [-7.361, 0.69, 23.39], [-10.29, 3.456, 23.822], [-1.475, 3.467, 23.816], [-4.404, 3.468, 23.82], [-7.362, 3.458, 23.815]]}, "structure_relaxed_in_r2scan": {"lattice_angstrom": [[0.0, 5.545, 0.0], [-11.762, 0.0, 0.0], [0.992, -2.718, 42.453]], "species": ["V", "V", "V", "V", "V", "V", "V", "V", "Ir", "Ir", "Ir", "Ir", "Ir", "Ir", "Ir", "Ir", "Si", "Si", "Si", "Si", "Ge", "Ge", "Ge", "Si", "Si", "Ge", "Ge", "Si", "Ge", "Si", "Ge", "Si", "Si", "Ge", "Si", "Si", "Si", "Ge", "Ge", "Ge", "Si", "Si", "Si", "Ge", "Ge", "Ge", "Si", "Si", "Si", "Ge", "Ge", "Ge", "Si", "Si", "Si", "Ge", "Ge", "Ge", "Si", "Si", "Si", "Ge", "Ge", "Ge", "Si", "Si", "Si", "Ge", "Ge", "Ge", "Si", "Si", "Si", "Ge", "Ge", "Ge", "Si", "Si", "Si", "Ge", "Ge", "Ge", "Ge", "Ge", "Si", "Si", "Ge", "Si", "Ge", "Ge", "Ge", "Ge", "Si", "Si", "Ge", "Si", "Si", "Si", "Si", "Si", "Ir", "Ir", "Ir", "Ir", "Ir", "Ir", "Ir", "Ir", "V", "V", "V", "V", "V", "V", "V", "V", "Ir", "Ir", "Ir", "Ir", "Ir", "Ir", "Ir", "Ir", "V", "V", "V", "V", "V", "V", "V", "V", "Ir", "Ir", "Ir", "Ir", "Ir", "Ir", "Ir", "Ir", "V", "V", "V", "V", "V", "V", "V", "V", "Ir", "Ir", "Ir", "Ir", "Ir", "Ir", "Ir", "Ir"], "cartesian_positions_angstrom": [[-3.943, 4.573, -17.178], [-9.824, 2.241, -17.198], [-0.956, 2.22, -17.191], [-6.85, 4.591, -17.181], [-6.918, 2.218, -17.2], [-1.022, 4.595, -17.175], [-3.935, 2.224, -17.121], [-9.81, 4.594, -17.092], [-8.327, 0.63, -15.599], [-5.419, 0.627, -15.584], [-11.315, 0.641, -15.566], [-2.438, 0.628, -15.548], [-8.296, 3.35, -15.354], [-5.454, 3.435, -15.345], [-11.345, 3.363, -15.341], [-2.418, 3.434, -15.333], [-3.941, 4.9, -14.137], [-7.062, 4.876, -14.048], [-0.815, 4.893, -14.02], [-1.188, 1.924, -13.984], [-9.807, 1.859, -13.965], [-6.596, 1.9, -13.824], [-3.893, 4.016, -11.87], [-9.802, 2.939, -11.815], [-1.848, 2.637, -11.79], [-7.748, 4.283, -11.76], [-0.102, 4.261, -11.76], [-5.955, 2.721, -11.642], [-9.805, 1.484, -9.851], [-3.902, 5.44, -9.863], [-1.978, 1.338, -9.8], [-11.746, 5.596, -9.797], [-7.86, 0.063, -9.79], [-5.844, 1.315, -9.752], [-1.961, 2.766, -7.859], [-9.802, 2.784, -7.841], [-5.869, 2.768, -7.838], [-7.846, 4.163, -7.859], [-11.754, 4.167, -7.857], [-3.912, 4.148, -7.846], [-0.001, -0.004, -5.885], [-7.837, -0.005, -5.886], [-3.916, 0.004, -5.89], [-1.954, 1.392, -5.887], [-9.8, 1.382, -5.888], [-5.882, 1.387, -5.877], [-9.802, 2.772, -3.921], [-5.881, 2.772, -3.921], [-1.96, 2.772, -3.921], [0.0, 4.158, -3.921], [-7.841, 4.158, -3.921], [-3.921, 4.158, -3.921], [-7.841, 0.0, -1.96], [-3.921, 0.0, -1.96], [0.0, 0.0, -1.96], [-9.802, 1.386, -1.96], [-5.881, 1.386, -1.96], [-1.96, 1.386, -1.96], [-5.881, 2.772, 0.0], [-1.96, 2.772, 0.0], [-9.802, 2.772, 0.0], [-7.841, 4.158, 0.0], [-3.921, 4.158, 0.0], [0.0, 4.158, 0.0], [-3.921, 0.0, 1.96], [0.0, 0.0, 1.96], [-7.841, 0.0, 1.96], [-5.881, 1.386, 1.96], [-1.96, 1.386, 1.96], [-9.802, 1.386, 1.96], [-1.96, 2.772, 3.921], [-9.802, 2.772, 3.921], [-5.881, 2.772, 3.921], [-3.921, 4.158, 3.921], [0.0, 4.158, 3.921], [-7.841, 4.158, 3.921], [-0.002, 0.019, 5.87], [-7.83, -0.006, 5.884], [-3.935, -0.006, 5.884], [-1.955, 1.392, 5.89], [-9.81, 1.391, 5.89], [-5.882, 1.374, 5.888], [-7.804, 4.068, 7.781], [-3.963, 4.068, 7.781], [-1.944, 2.861, 7.799], [-9.823, 2.861, 7.798], [-11.764, 4.28, 7.888], [-5.883, 2.632, 7.936], [-9.709, 1.543, 9.747], [-2.059, 1.543, 9.748], [-7.923, 5.437, 9.762], [-3.845, 5.436, 9.763], [-11.765, 0.27, 9.781], [-5.884, 1.205, 9.877], [-11.765, 4.996, 12.004], [-8.617, 4.92, 12.038], [-3.152, 4.92, 12.039], [-9.026, 2.014, 12.041], [-2.744, 2.014, 12.041], [-5.884, 1.912, 12.124], [-7.381, 3.4, 13.306], [-4.389, 3.401, 13.307], [-1.531, 3.528, 13.332], [-10.238, 3.528, 13.333], [-4.395, 0.677, 13.636], [-7.373, 0.676, 13.636], [-10.256, 0.704, 13.652], [-1.512, 0.705, 13.652], [-11.764, 2.293, 15.128], [-5.884, 4.638, 15.137], [-2.98, 2.284, 15.198], [-8.788, 2.282, 15.197], [-8.853, 4.638, 15.213], [-2.916, 4.639, 15.212], [-11.766, 4.639, 15.21], [-5.885, 2.29, 15.22], [-10.303, 0.707, 16.668], [-1.466, 0.709, 16.668], [-4.426, 0.675, 16.674], [-7.343, 0.673, 16.675], [-10.302, 3.472, 17.061], [-1.467, 3.474, 17.061], [-4.424, 3.452, 17.062], [-7.346, 3.451, 17.063], [-11.765, 5.094, 18.553], [-2.952, 5.086, 18.55], [-5.884, 5.079, 18.573], [-8.817, 5.082, 18.552], [-11.766, 1.844, 18.566], [-2.936, 1.843, 18.551], [-5.883, 1.831, 18.56], [-8.834, 1.839, 18.552], [-10.298, 3.465, 20.023], [-1.472, 3.467, 20.024], [-4.414, 3.46, 20.025], [-7.354, 3.458, 20.024], [-10.295, 0.69, 20.458], [-1.476, 0.694, 20.458], [-4.409, 0.69, 20.46], [-7.358, 0.686, 20.461], [-11.764, 2.314, 21.924], [-2.941, 2.32, 21.921], [-5.887, 2.31, 21.924], [-8.827, 2.31, 21.91], [-11.771, 4.617, 21.926], [-2.941, 4.615, 21.916], [-5.879, 4.612, 21.925], [-8.826, 4.604, 21.919], [-10.292, 0.682, 23.42], [-1.477, 0.697, 23.421], [-4.406, 0.695, 23.415], [-7.362, 0.683, 23.42], [-10.29, 3.444, 23.811], [-1.477, 3.472, 23.816], [-4.409, 3.471, 23.814], [-7.364, 3.445, 23.804]]}}], "notes_on_the_results": {"notes": ["at hole barriers under 0.13 eV the Fermi level is inside r²SCAN's own valence band, whose holes may hold the barrier up", "the search could add or remove atoms at the chemical potentials given, as if from a reservoir, and the interface energy includes what that gained; had the two crystals been their only source, with pure elements left over, the same cells would give 1.13 J/m², or less if those elements reacted in turn"]}, "run_times": ["structure search with the learned potential PET-MAD, 4 runs (152 to 235 atoms): 612 to 1,284 s each on 16 vCPUs (AMD EPYC).", "r²SCAN relaxation in our DFT code, 2 runs (152 to 156 atoms): 137 to 215 s each on 16 vCPUs (AMD EPYC).", "r²SCAN single point in our DFT code (152 atoms): 735 s on 16 vCPUs (AMD EPYC).", "r²SCAN single point in our DFT code (156 atoms): 206 s on 16 vCPUs (AMD EPYC)."]}